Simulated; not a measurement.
{"formula": "Y2IrSi2", "space_group": "C2/m", "property": "surface energy and work function", "of": {"face": "(0 1 0)", "termination": "Y2IrSi2, with Y2IrSi2 at 2.10 Å beneath it as cut"}, "method": {"name": "r²SCAN on a slab", "program": "dft", "known_error": "In our r²SCAN tests on four faces of Fe and Ni, work functions were 0.25 to 1.0 eV too low, and Fe's mean surface energy matched measurement; other magnets' are untested."}, "notes": ["The slab was started in the crystal's magnetic order, and no other was tried at the face.", "The surface stress is rough: in our test on one face of a metal, it went from 0.8 to 1.9 N/m with the mesh and the thickness.", "The cut breaks 21.4 Y–Si (2.88 to 3.08 Å), 8.6 Y–Ir (3.09 to 3.31 Å), 6.4 Y–Y (3.59 to 3.67 Å), 4.3 Ir–Si (2.41 Å) and 2.1 Ir–Ir (3.08 Å) bonds per nm², for the two new faces together.", "The slab is bare and stoichiometric. A learned potential (PET-OMat) chose its cut and starting positions, from which r²SCAN relaxed it. A reconstruction may have been missed, and no other thickness was tried.", "The values leave out spin–orbit coupling.", "The remaining notes are on the crystal's structure and ground state.", "r²SCAN can give a metal moments that are too large, or that the real one lacks, and can choose the wrong order."], "structure": {"cell": {"a": 10.656, "b": 4.197, "c": 10.041, "beta": 119.28}, "sites": [["Y", "4i", 0.0067, 0, 0.1793], ["Y", "4i", 0.1854, 0, 0.6041], ["Ir", "4i", 0.2725, 0, 0.1223], ["Si", "4i", 0.3556, 0, 0.9346], ["Si", "4i", 0.4951, 0, 0.6251]], "relaxed_in": "r²SCAN", "starting_structure": "a calculated one, made by putting other elements into a structure from the Materials Project or the Crystallography Open Database and relaxing it with the learned potential PET-OMat", "slab": {"atoms": 50, "thickness_A": 10.5, "surface_cell": {"a": 10.04, "b": 10.47, "gamma": 62.5}}}, "values": {"surface_energy_J_per_m2": 1.82, "work_function_eV": 3.79, "tensile_surface_stress_averaged_over_directions_N_per_m": 1.7, "outer_atoms_move_out_from_slab_middle_A": {"Y": -0.01, "Ir": -0.23, "Si": 0.05}}, "ground_state": {"method": "r²SCAN", "program": "dft", "energy_above_hull_meV_per_atom": 0, "magnetic_order": "ferromagnetic"}, "run_times": {"this_property": ["The learned potential PET-OMat, first guess at the structure, which DFT may not use (10 atoms): 19 s on 4 vCPUs (AMD EPYC).", "The learned potential PET-OMat, screening and relaxations of candidate slabs, 3 runs (at most 96 atoms): from 24 s (1 face) to 3.4 min (14 faces) on 16 vCPUs, summing to 4.2 min.", "r²SCAN relaxation in a fixed cell, 3 runs (spin-polarised, cell with vacuum): from 55 s (20 atoms, 81 k-points, 6 steps) to 3.0 min (50 atoms, 16 k-points, 7 steps) on 16 vCPUs, summing to 5.3 min.", "r²SCAN single point, 6 runs (spin-polarised): from 54 s (10 atoms, 1,014 k-points) to 3.1 min (20 atoms, 169 k-points, cell with vacuum) on 16 vCPUs, summing to 12 min.", "Together these used 5.8 vCPU-hours.", "These runs were for 3 cuts of its faces together."]}}